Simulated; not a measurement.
{"material": "amorphous B₀.₈Sc₀.₂O₁.₅ on GaAs", "family": "amorphous insulators on silicon, germanium and other cubic channels", "design": {"channel": "GaAs", "host": "B", "guest": "Sc", "share": 0.2, "nitrogen": 0}, "what": "one cell of amorphous B₀.₈Sc₀.₂O₁.₅", "formula": "Sc10B40O75", "method": "Quenched from the melt with the learned potential PET-MAD, which also gave the vibrations, and relaxed with its cell in r²SCAN (our DFT code). The gap with vibrations is from one snapshot, so its difference from the gap at rest is noisy. A gap is at Γ. It passes over one filled level for every 20 anions, and up to as many empty ones that are spread over fewer than ten atoms. The optical permittivity is from r²SCAN in VASP.", "check_against_measurements": {"summary": "This method failed its check, against internal photoemission from one group on 12 channels and photoemission from seven groups on silicon. Between channels, a change in the insulator's conduction edge over the channel's valence edge was 0.68 eV off (root mean square), where 0.5 was allowed and predicting no change gives 0.70. A change of insulator was 0.69 eV off for electrons, against 0.64, and 0.87 for holes, against 0.92. Without silica, both were about twice as far off as predicting no change. Against internal photoemission, the conduction edges of insulators other than silica lay 0.5 eV too low on silicon, on average, and 0.5 eV too high on germanium. Barriers for holes were 0.7 eV too high on average, and Al₂O₃'s and HfO₂'s on silicon 0.9 to 2.3 eV too high. Nine of the alloy channels weren't compared, SiGe among them. The channel's gap, which the barrier for electrons subtracts, is unchecked, as are the density, the permittivity and the bonds.", "properties": {}}, "caveats": ["By our own rule, a cell is partly crystallised if its cations' strongest Bragg peak is over half a perfect crystal's. Glassy ones have 0.15 to 0.4 of it, and some lie between.", "The hybrid's gaps of these glasses can miss those of real films by about 2 eV either way. Silica's is 9.9 eV against a measured 8.9 (Afanas'ev and Stesmans, 2000)."], "quench_ps": 14.7, "partly_crystallised": false, "density_g_cm3": 2.071, "optical_permittivity_zz": 2.424, "gap_ev": {"r2scan": 5.158, "hse06": 6.631, "dielectric_dependent_pbe0": 9.031, "dielectric_dependent_pbe0_with_vibrations": 8.623}, "cations": {"B": {"anions_around": 3.1, "median_bond_angstrom": 1.371}, "Sc": {"anions_around": 5.6, "median_bond_angstrom": 2.136}}, "largest_force_left_ev_angstrom": 0.069, "structure_from_learned_potential": {"lattice_angstrom": [[11.89, 0.0, 0.0], [0.0, 11.89, 0.0], [0.0, 0.0, 11.89]], "sites_fractional": [["O", 0.229, 0.429, 0.26], ["O", 0.3716, 0.6602, 0.5913], ["Sc", 0.1876, 0.3532, 0.1008], ["O", 0.4588, 0.627, 0.2122], ["B", 0.9916, 0.2382, 0.0849], ["O", 0.1624, 0.2495, 0.8048], ["O", 0.8753, 0.8941, 0.5963], ["B", 0.1897, 0.8186, 0.9761], ["B", 0.4704, 0.0946, 0.2901], ["O", 0.2131, 0.9125, 0.0448], ["O", 0.9485, 0.1735, 0.4217], ["O", 0.6896, 0.7318, 0.1391], ["B", 0.8521, 0.524, 0.3017], ["B", 0.1, 0.0215, 0.6432], ["O", 0.4876, 0.7989, 0.7535], ["B", 0.9929, 0.3599, 0.5879], ["O", 0.3006, 0.2405, 0.1884], ["Sc", 0.9217, 0.6328, 0.5386], ["O", 0.942, 0.6478, 0.6963], ["B", 0.952, 0.0701, 0.3708], ["O", 0.7747, 0.4577, 0.3534], ["O", 0.1566, 0.9459, 0.7071], ["O", 0.5609, 0.238, 0.513], ["B", 0.1932, 0.9339, 0.814], ["O", 0.0842, 0.5525, 0.3133], ["O", 0.7885, 0.8967, 0.9774], ["B", 0.581, 0.3227, 0.4316], ["O", 0.8138, 0.5015, 0.7516], ["O", 0.2007, 0.0668, 0.2229], ["O", 0.3485, 0.5698, 0.8028], ["O", 0.6127, 0.8736, 0.2611], ["B", 0.8, 0.4542, 0.6234], ["B", 0.939, 0.9526, 0.5238], ["O", 0.1701, 0.8534, 0.3687], ["O", 0.697, 0.4068, 0.1756], ["O", 0.0535, 0.3287, 0.4927], ["B", 0.2034, 0.3513, 0.8478], ["B", 0.0438, 0.2383, 0.4254], ["O", 0.2091, 0.757, 0.5394], ["O", 0.7123, 0.6459, 0.8476], ["B", 0.504, 0.6499, 0.3166], ["O", 0.1358, 0.5292, 0.067], ["B", 0.5388, 0.8744, 0.8175], ["Sc", 0.1234, 0.9086, 0.225], ["O", 0.0124, 0.3116, 0.6881], ["O", 0.2903, 0.1017, 0.0448], ["B", 0.4859, 0.1511, 0.4853], ["O", 0.6153, 0.4817, 0.7851], ["B", 0.0914, 0.2319, 0.7193], ["O", 0.1833, 0.8292, 0.863], ["B", 0.6474, 0.9826, 0.251], ["O", 0.5277, 0.9884, 0.7818], ["B", 0.2505, 0.5392, 0.7567], ["B", 0.1086, 0.1391, 0.2503], ["O", 0.1636, 0.7212, 0.0274], ["O", 0.1931, 0.4421, 0.7777], ["O", 0.7358, 0.3603, 0.6229], ["O", 0.7447, 0.0134, 0.2015], ["O", 0.772, 0.7406, 0.5398], ["O", 0.5951, 0.6588, 0.6033], ["O", 0.8994, 0.98, 0.4177], ["B", 0.1456, 0.7762, 0.4469], ["B", 0.7058, 0.3896, 0.2897], ["O", 0.0472, 0.7095, 0.4356], ["O", 0.9212, 0.1556, 0.0571], ["O", 0.4407, 0.6354, 0.4105], ["B", 0.6946, 0.9352, 0.9259], ["Sc", 0.9656, 0.517, 0.0262], ["O", 0.8728, 0.5027, 0.1898], ["O", 0.0042, 0.3458, 0.0448], ["O", 0.2622, 0.6263, 0.2623], ["Sc", 0.5101, 0.9157, 0.6069], ["Sc", 0.4882, 0.598, 0.722], ["O", 0.5789, 0.0622, 0.3023], ["B", 0.4266, 0.711, 0.4956], ["B", 0.7746, 0.4749, 0.1244], ["B", 0.2496, 0.015, 0.9899], ["O", 0.3205, 0.6079, 0.0739], ["O", 0.079, 0.2198, 0.1653], ["O", 0.5881, 0.1824, 0.7776], ["O", 0.9681, 0.5533, 0.8706], ["Sc", 0.7599, 0.7086, 0.9957], ["O", 0.0912, 0.1334, 0.66], ["O", 0.9211, 0.695, 0.0633], ["B", 0.3493, 0.6185, 0.1845], ["B", 0.1911, 0.5366, 0.2796], ["O", 0.7801, 0.5173, 0.0216], ["B", 0.2561, 0.6743, 0.6039], ["B", 0.3046, 0.122, 0.164], ["O", 0.6809, 0.0454, 0.8948], ["O", 0.918, 0.4472, 0.5777], ["O", 0.466, 0.4339, 0.633], ["Sc", 0.2902, 0.2968, 0.3492], ["O", 0.464, 0.0663, 0.551], ["O", 0.1335, 0.208, 0.3566], ["O", 0.6116, 0.688, 0.3186], ["O", 0.9032, 0.6109, 0.3553], ["O", 0.4295, 0.1674, 0.3779], ["O", 0.6748, 0.9091, 0.5975], ["O", 0.1984, 0.6075, 0.6743], ["O", 0.7638, 0.5544, 0.5595], ["B", 0.7103, 0.543, 0.8024], ["B", 0.6415, 0.7653, 0.2346], ["B", 0.019, 0.6523, 0.326], ["O", 0.5207, 0.4181, 0.4407], ["B", 0.2064, 0.6163, 0.0525], ["O", 0.246, 0.3516, 0.9515], ["O", 0.405, 0.0666, 0.2035], ["O", 0.4472, 0.8199, 0.4918], ["O", 0.016, 0.0562, 0.2749], ["O", 0.6128, 0.8543, 0.9053], ["O", 0.9809, 0.8817, 0.1218], ["O", 0.6499, 0.3053, 0.3425], ["B", 0.7669, 0.8528, 0.5778], ["B", 0.4337, 0.4125, 0.5249], ["O", 0.0472, 0.9815, 0.5483], ["O", 0.3339, 0.3736, 0.4893], ["B", 0.6983, 0.6502, 0.5687], ["B", 0.5981, 0.0791, 0.8171], ["B", 0.9701, 0.7656, 0.1367], ["B", 0.9151, 0.5724, 0.775], ["Sc", 0.861, 0.0051, 0.0909], ["Sc", 0.5945, 0.3282, 0.6939], ["O", 0.2378, 0.0196, 0.8751], ["O", 0.0251, 0.7346, 0.2355]]}, "structure_after_r2scan": {"lattice_angstrom": [[12.291, 0.327, -0.184], [0.327, 11.117, 0.006], [-0.184, 0.006, 12.23]], "sites_fractional": [["O", 0.2447, 0.4423, 0.2513], ["O", 0.3726, 0.6623, 0.5816], ["Sc", 0.1923, 0.3468, 0.102], ["O", 0.4268, 0.6624, 0.2012], ["B", 0.9989, 0.238, 0.0933], ["O", 0.1502, 0.2337, 0.8199], ["O", 0.8708, 0.9114, 0.6028], ["B", 0.1523, 0.8284, 0.9658], ["B", 0.469, 0.0756, 0.3039], ["O", 0.1996, 0.9025, 0.0441], ["O", 0.9726, 0.1804, 0.4368], ["O", 0.6681, 0.6782, 0.139], ["B", 0.8568, 0.5107, 0.2956], ["B", 0.0968, 0.0211, 0.6619], ["O", 0.491, 0.7906, 0.7613], ["B", 0.0032, 0.3688, 0.5917], ["O", 0.3015, 0.2311, 0.1979], ["Sc", 0.9118, 0.6389, 0.532], ["O", 0.9455, 0.6471, 0.6856], ["B", 0.9715, 0.072, 0.3838], ["O", 0.7762, 0.4518, 0.3427], ["O", 0.1922, 0.9811, 0.7134], ["O", 0.575, 0.2344, 0.5], ["B", 0.2033, 0.9495, 0.8202], ["O", 0.0924, 0.5509, 0.3179], ["O", 0.7663, 0.8903, 0.0057], ["B", 0.5883, 0.3191, 0.4157], ["O", 0.8204, 0.5023, 0.7375], ["O", 0.2017, 0.0559, 0.2304], ["O", 0.3729, 0.5506, 0.7888], ["O", 0.6216, 0.8766, 0.1955], ["B", 0.8042, 0.4532, 0.6138], ["B", 0.9466, 0.9533, 0.5389], ["O", 0.1547, 0.8545, 0.3759], ["O", 0.7155, 0.3822, 0.1685], ["O", 0.0758, 0.3341, 0.5105], ["B", 0.2116, 0.3315, 0.8538], ["B", 0.0636, 0.2457, 0.4365], ["O", 0.1989, 0.7431, 0.5366], ["O", 0.7239, 0.6427, 0.8505], ["B", 0.474, 0.6786, 0.3042], ["O", 0.1289, 0.5275, 0.0705], ["B", 0.5376, 0.8706, 0.8257], ["Sc", 0.117, 0.8971, 0.2286], ["O", 0.0215, 0.3359, 0.6966], ["O", 0.3004, 0.0811, 0.0628], ["B", 0.4943, 0.1506, 0.488], ["O", 0.6296, 0.4843, 0.765], ["B", 0.0767, 0.2329, 0.7364], ["O", 0.1357, 0.8659, 0.8607], ["B", 0.6489, 0.9821, 0.2441], ["O", 0.5318, 0.9891, 0.7844], ["B", 0.2773, 0.5164, 0.7487], ["B", 0.1148, 0.1393, 0.2611], ["O", 0.1224, 0.7186, 0.9958], ["O", 0.2265, 0.4143, 0.7743], ["O", 0.7501, 0.3511, 0.6122], ["O", 0.7454, 0.028, 0.221], ["O", 0.7686, 0.7597, 0.5307], ["O", 0.5982, 0.6922, 0.598], ["O", 0.9228, 0.9791, 0.43], ["B", 0.1318, 0.773, 0.4507], ["B", 0.7145, 0.376, 0.2805], ["O", 0.0344, 0.7107, 0.4379], ["O", 0.9216, 0.16, 0.0783], ["O", 0.4171, 0.6571, 0.3958], ["B", 0.6778, 0.9323, 0.9463], ["Sc", 0.9649, 0.5149, 0.0168], ["O", 0.8823, 0.482, 0.1896], ["O", 0.0175, 0.3383, 0.0344], ["O", 0.2363, 0.6568, 0.2421], ["Sc", 0.5191, 0.909, 0.6147], ["Sc", 0.4968, 0.6017, 0.7086], ["O", 0.5773, 0.0426, 0.3134], ["B", 0.41, 0.7267, 0.4881], ["B", 0.7901, 0.4519, 0.1221], ["B", 0.2622, 0.9961, 0.0011], ["O", 0.2939, 0.633, 0.0625], ["O", 0.0816, 0.2254, 0.1773], ["O", 0.5969, 0.188, 0.7731], ["O", 0.9609, 0.5576, 0.8652], ["Sc", 0.7474, 0.6944, 0.0044], ["O", 0.0453, 0.1288, 0.6867], ["O", 0.9058, 0.6921, 0.0752], ["B", 0.3227, 0.6479, 0.17], ["B", 0.1903, 0.5503, 0.2712], ["O", 0.793, 0.4948, 0.0206], ["B", 0.2608, 0.662, 0.5976], ["B", 0.3051, 0.1035, 0.1792], ["O", 0.6676, 0.0488, 0.9104], ["O", 0.9163, 0.4469, 0.5641], ["O", 0.4892, 0.4428, 0.6074], ["Sc", 0.2969, 0.3017, 0.35], ["O", 0.4732, 0.0748, 0.5641], ["O", 0.1445, 0.2145, 0.3629], ["O", 0.5772, 0.7143, 0.3076], ["O", 0.9072, 0.598, 0.3525], ["O", 0.4323, 0.16, 0.385], ["O", 0.6769, 0.9342, 0.6074], ["O", 0.2183, 0.5874, 0.6691], ["O", 0.7572, 0.5613, 0.5531], ["B", 0.721, 0.543, 0.7908], ["B", 0.6232, 0.7546, 0.2114], ["B", 0.0137, 0.6479, 0.3303], ["O", 0.5241, 0.4212, 0.418], ["B", 0.1832, 0.6235, 0.0422], ["O", 0.2475, 0.3364, 0.9577], ["O", 0.4009, 0.0393, 0.2256], ["O", 0.4317, 0.8405, 0.496], ["O", 0.0259, 0.0581, 0.2879], ["O", 0.6021, 0.8478, 0.9193], ["O", 0.9718, 0.888, 0.1231], ["O", 0.6563, 0.2948, 0.3327], ["B", 0.7665, 0.8754, 0.58], ["B", 0.4477, 0.424, 0.5044], ["O", 0.0521, 0.9584, 0.5778], ["O", 0.3468, 0.3922, 0.4777], ["B", 0.6963, 0.6691, 0.5621], ["B", 0.5983, 0.0823, 0.8209], ["B", 0.9571, 0.7668, 0.1427], ["B", 0.9164, 0.5748, 0.7661], ["Sc", 0.8453, 0.014, 0.1025], ["Sc", 0.6112, 0.3246, 0.673], ["O", 0.2787, 0.9959, 0.8899], ["O", 0.0114, 0.7358, 0.2414]]}, "run_times": ["r²SCAN and HSE06 on the channel's crystal in our DFT code (8 atoms): 46 s on 16 vCPUs (Intel Xeon).", "melt, quench and vibrations of the glass with PET-MAD, 6 runs (125 atoms): 2,431 to 2,560 s each on 4 vCPUs (AMD EPYC).", "r²SCAN relaxation of the glass in our DFT code, 6 runs (125 atoms): 290 to 943 s each on 16 vCPUs (AMD EPYC).", "levels of the glass in our DFT code, once with HSE06 and twice with dielectric-dependent PBE0, 6 runs (125 atoms): 259 to 428 s each on 16 vCPUs (AMD EPYC, Intel Xeon).", "melt and quench of the insulator on the channel with PET-MAD, 10 runs (260 atoms): 1,146 to 5,089 s each on 16 vCPUs (AMD EPYC).", "r²SCAN relaxation of the stack in our DFT code, 10 runs (260 atoms): 197 to 626 s each on 16 vCPUs (AMD EPYC, Intel Xeon)."]}